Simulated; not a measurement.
{"formula": "C11H15NO7S2V", "space_group": "P-1", "property": "band gap", "method": {"name": "HSE06, without phonons or spin–orbit coupling", "program": "dft", "known_error": "In our tests on seven magnetic oxides of Ti or V, HSE06's gap was 0.9 to 2.2 eV wider than the measured one."}, "notes": ["The least direct gap is taken within one spin.", "Excitations within a partly filled d shell can absorb light far below this gap.", "Coordinates of k are in the reciprocal axes of the conventional cell.", "The remaining notes are on the crystal's structure and ground state.", "r²SCAN+rVV10 can choose the wrong magnetic order, or give one to a crystal that really has none."], "caution": "The crystal's structure or ground state is in some doubt; see the notes after the results.", "structure": {"cell": {"a": 8.245, "b": 9.044, "c": 11.21, "alpha": 82.39, "beta": 68.68, "gamma": 70.34}, "sites": [["N", "2i", 0.1965, 0.0848, 0.263], ["H", "2i", 0.0106, 0.3063, 0.8776], ["H", "2i", 0.0264, 0.785, 0.3588], ["H", "2i", 0.1045, 0.8394, 0.0676], ["H", "2i", 0.1288, 0.1114, 0.9246], ["H", "2i", 0.2167, 0.4918, 0.9817], ["H", "2i", 0.2248, 0.3086, 0.6602], ["H", "2i", 0.2921, 0.098, 0.6462], ["H", "2i", 0.3127, 0.5065, 0.8105], ["H", "2i", 0.3219, 0.489, 0.4815], ["H", "2i", 0.3387, 0.6464, 0.2197], ["H", "2i", 0.3756, 0.6036, 0.9084], ["H", "2i", 0.4346, 0.432, 0.3172], ["H", "2i", 0.4646, 0.189, 0.6185], ["H", "2i", 0.4325, 0.2068, 0.8845], ["H", "2i", 0.4377, 0.6297, 0.5758], ["V", "2i", 0.1088, 0.3374, 0.2792], ["C", "2i", 0.0016, 0.795, 0.0591], ["C", "2i", 0.074, 0.0109, 0.3213], ["C", "2i", 0.1104, 0.8748, 0.6088], ["C", "2i", 0.1224, 0.8492, 0.3106], ["C", "2i", 0.2671, 0.5657, 0.901], ["C", "2i", 0.3014, 0.7712, 0.2343], ["C", "2i", 0.3313, 0.2036, 0.6123], ["C", "2i", 0.3684, 0.0128, 0.1943], ["C", "2i", 0.4278, 0.3986, 0.4152], ["C", "2i", 0.4281, 0.8517, 0.1756], ["C", "2i", 0.4757, 0.1274, 0.1441], ["O", "2i", 0.0537, 0.5263, 0.279], ["O", "2i", 0.066, 0.3249, 0.1111], ["O", "2i", 0.1139, 0.7286, 0.6243], ["O", "2i", 0.1659, 0.2832, 0.4423], ["O", "2i", 0.2425, 0.919, 0.5454], ["O", "2i", 0.3601, 0.9157, 0.9191], ["O", "2i", 0.3781, 0.272, 0.1751], ["S", "2i", 0.0819, 0.7383, 0.897], ["S", "2i", 0.3632, 0.2241, 0.4458]], "relaxed_in": "r²SCAN+rVV10", "starting_structure": "a measured one from the Crystallography Open Database"}, "values": {"band_gap_eV": 3.59, "gap_type": "indirect, but nearly direct", "valence_top_at": "zone-boundary point k = (0.5, 0.5, 0)", "conduction_bottom_at": "Γ", "least_direct_gap_eV": 3.61, "least_direct_gap_at": "zone-boundary point k = (0.5, 0, 0.5)", "sizes_of_the_largest_moments_within_atomic_spheres_μB": {"V": 0.71, "O": 0.11}}, "ground_state": {"method": "r²SCAN+rVV10", "program": "dft", "energy_above_hull_meV_per_atom": 201, "band_gap_eV": 1.71, "magnetic_order": "ferromagnetic", "kind_of_order_is_decided_in_this_method": false}, "notes_on_the_results": {"notes": ["Both edges belong to the majority spin.", "The remaining notes are on the crystal's structure and ground state.", "The magnetic order is undecided, since the lowest states are too close to rank with confidence."]}, "run_times": {"this_property": ["HSE06 single point with band energies (74 atoms, 12 k-points, bands at 7 k-points, spin-polarised): 84 s on 32 vCPUs (Intel Xeon)."]}}